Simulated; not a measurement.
{"formula": "LiAc2RuO6", "space_group": "C2/m", "property": "band gap", "method": {"name": "HSE06, without phonons or spin–orbit coupling", "program": "dft", "known_error": "In our one test on a magnet of a 4d or 5d metal HSE06's gap was about 2 eV wider than the measured one, and in 44 magnetic insulators of 3d metals it missed by 0.7 eV on average."}, "notes": ["Whether the gap is direct is judged in the zone of the magnetic cell, which is twice as large as the crystal's primitive cell and folds its bands.", "Excitations within a partly filled d shell can absorb light far below this gap.", "Spin–orbit coupling, which is left out, may change this gap.", "The remaining notes are on the crystal's structure and ground state.", "The magnetic orders were compared without spin–orbit coupling, which is strong on Ru, and can change which is lowest.", "r²SCAN can choose the wrong magnetic order, or give one to a crystal that really has none."], "values": {"band_gap_eV": 2.55, "gap_type": "indirect", "least_direct_gap_eV": 2.59, "band_gap_with_spin_orbit_eV": null}, "structure": {"cell": {"a": 9.756, "b": 5.602, "c": 5.689, "beta": 125.55}, "sites": [["Li", "2a", 0, 0, 0], ["Ac", "4i", 0.2506, 0, 0.7481], ["Ru", "2d", 0, 0.5, 0.5], ["O", "4i", 0.2582, 0, 0.201], ["O", "8j", 0.0303, 0.2565, 0.2896]], "relaxed_in": "r²SCAN", "starting_structure": "a calculated one from the Alexandria database"}, "ground_state": {"method": "r²SCAN", "program": "dft", "energy_above_hull_meV_per_atom": 0, "band_gap_eV": 1.25, "band_gap_with_spin_orbit_eV": 1.25, "magnetic_order": "antiferromagnetic"}, "notes_on_the_results": {"notes": ["HSE06 with spin–orbit coupling isn't set up here for magnets. The change that the coupling makes in r²SCAN would leave a gap of 2.55 eV, but what it does to this partly filled shell there needn't hold in HSE06."]}, "run_times": {"this_property": ["HSE06 single point with band energies (20 atoms, 36 k-points, bands at 8 k-points, spin-polarised): 62 s on 32 vCPUs (Intel Xeon)."]}}